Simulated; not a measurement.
{"formula": "Pt2Ga2Al", "space_group": "P-3m1", "property": "Bader charges", "method": {"name": "r²SCAN, with Bader's analysis of the density", "program": "our DFT code", "known_error": "In our tests on over 100 crystals, our DFT code's and VASP's mean charges of an element differed by 0.01 e in the median, and by about 0.3 e at most, in perchlorates, where our DFT code's match a calculation with all the electrons."}, "notes": ["A Bader charge is not an oxidation state: in a salt it's usually smaller, and in an alloy it also counts how the atoms share the space.", "Our own script averages the atoms' charges, and gives any maximum of the density on a bond between two like atoms of a non-metal or metalloid to those atoms.", "Electrons between the atoms, as in an electride, count as an atom's unless the density has a maximum there.", "The values leave out spin–orbit coupling."], "values": {"mean_charges_e": {"Pt": -1.78, "Ga": 0.73, "Al": 2.1}, "mean_basin_volumes_Å3": {"Pt": 24.1, "Ga": 13.3, "Al": 5.9}}, "structure": {"cell": {"a": 4.245, "c": 5.178}, "sites": [["Pt", "2d", "1/3", "2/3", 0.1607], ["Ga", "2d", "1/3", "2/3", 0.6443], ["Al", "1a", 0, 0, 0]], "relaxed_in": "r²SCAN", "starting_structure": "a calculated one from the Alexandria database"}, "ground_state": {"method": "r²SCAN", "program": "our DFT code", "energy_above_hull_meV_per_atom": 29, "magnetic_order": "none"}, "run_times": {"this_property": ["Our DFT code, r²SCAN single point with Bader charges (5 atoms, 1,152 k-points): 14 s on 4 vCPUs (AMD EPYC)."]}}